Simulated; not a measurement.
{"formula": "LiCaAlH6", "space_group": "P-31c", "property": "electric field gradients and quadrupole couplings", "method": {"name": "r²SCAN", "program": "dft", "known_error": "In our tests on 74 crystals, 83 quadrupole couplings of various elements lay typically 10% from the measured ones, and within 25% four times in five, though small ones can be far off."}, "notes": ["The gradients are for atoms at rest. Vzz is the tensor's principal value of largest size. A coupling is the size of eQVzz/h, for the isotope's tabulated quadrupole moment Q (Stone, IAEA, INDC(NDS)-0833, 2021).", "Our tests had no ²H.", "The remaining notes are on the crystal's structure and ground state.", "The gap in r²SCAN is typically 20 to 30% too narrow, by our tests."], "structure": {"cell": {"a": 4.795, "c": 9.342}, "sites": [["Li", "2c", "1/3", "2/3", 0.25], ["Ca", "2b", 0, 0, 0], ["Al", "2d", "2/3", "1/3", 0.25], ["H", "12i", 0.026, 0.3835, 0.6436]], "relaxed_in": "r²SCAN", "starting_structure": "a calculated one from the Alexandria database"}, "values": {"sites": {"Li": {"Vzz_1e21_V_per_m2": 0.016, "asymmetry": 0.0, "isotope": "7Li", "quadrupole_coupling_size_MHz": 0.015, "highest_NQR_line_MHz": 0.008}, "Ca": {"Vzz_1e21_V_per_m2": -0.74, "asymmetry": 0.0, "isotope": "43Ca", "quadrupole_coupling_size_MHz": 0.735, "highest_NQR_line_MHz": 0.157}, "Al": {"Vzz_1e21_V_per_m2": 0.27, "asymmetry": 0.0, "Vzz_axis": "along c", "isotope": "27Al", "quadrupole_coupling_size_MHz": 0.967, "highest_NQR_line_MHz": 0.29}, "H": {"Vzz_1e21_V_per_m2": 0.66, "asymmetry": 0.6, "isotope": "2H", "quadrupole_coupling_size_MHz": 0.046, "highest_NQR_line_MHz": 0.041}}}, "ground_state": {"method": "r²SCAN", "program": "dft", "energy_above_hull_meV_per_atom": 10, "magnetic_order": "none"}, "notes_on_the_results": {"notes": ["By Löwdin's projections, Al's p orbital along the axis of Vzz holds 0.67 electrons, and the two across it 0.70 each on average. These counts move charge from anions to cations, so they compare only between sites with like neighbours, and to about 0.03 electron. In our tests an imbalance of under 0.2 electron followed the gradient poorly."]}, "run_times": {"this_property": ["r²SCAN single point with electric field gradients (18 atoms, 256 k-points): 8 s on 4 vCPUs (Intel Xeon).", "r²SCAN single point (18 atoms, 256 k-points): 10 s on 4 vCPUs (Intel Xeon).", "Together these used 72 vCPU-seconds."]}}